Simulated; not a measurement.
{"formula": "LaAgO2", "space_group": "P6_3/mmc", "property": "refractive index and optical absorption", "method": {"name": "r²SCAN by independent particles, moved to HSE06's gap, without excitons, local fields, phonons or spin–orbit coupling", "program": "dft", "known_error": "In our tests on 54 crystals with direct gaps over 1.2 eV, it missed the refractive index measured below the gap by 3% on average, while Abbe numbers were about a quarter too high, and absorption near the edge was often only half the measured."}, "notes": ["r²SCAN misplaces the f levels of La, so the transitions from or to them are unreliable.", "The remaining notes are on the crystal's structure and ground state.", "r²SCAN puts Cu's and Ag's filled d levels too high, so such a compound's gap is typically 0.8 to 1.5 eV too narrow, and can close."], "caution": "Some of these results are doubtful; see the notes after them.", "structure": {"cell": {"a": 3.82, "c": 12.306}, "sites": [["Ag", "2c", "1/3", "2/3", 0.25], ["La", "2a", 0, 0, 0], ["O", "4f", "1/3", "2/3", 0.0843]], "relaxed_in": "r²SCAN", "starting_structure": "a calculated one from the Materials Project"}, "values": {"refractive_index_at_long_wavelengths": 2.06, "electronic_permittivity": 4.24, "refractive_index_at_589_nm": 2.14, "refractive_index_at_589_nm_by_polarisation": {"across c": 2.16, "along c": 2.08}, "birefringence_at_long_wavelengths": 0.067, "birefringence_at_589_nm": 0.089, "abbe_number": 19, "onset_of_direct_absorption_at_1_per_μm_eV": 4.41, "onset_above_band_gap_eV": 0.17, "onset_of_direct_absorption_at_10_per_μm_eV": 4.46, "direct_absorption_at_589_nm_per_μm": 0, "efficiency_of_an_ideal_solar_cell_0.5_μm_thick_by_direct_absorption_percent": 0.0}, "ground_state": {"method": "r²SCAN", "program": "dft", "energy_above_hull_meV_per_atom": 23, "magnetic_order": "none"}, "notes_on_the_results": {"notes": ["Every transition is moved up by 0.91 eV, which makes the least direct gap 4.30 eV, as in HSE06. The band gap in HSE06 is 4.24 eV, and without phonons nothing is absorbed between the two.", "The transition across r²SCAN's least direct gap, at Γ, is forbidden or nearly so: its Kane energy 2|p|²/m is under 0.01 eV. The first transition at that point whose mean Kane energy is 1 eV or more lies 0.93 eV higher.", "The polarisations' onsets lie close together: their spread, from where one reaches 1 per μm to where all do, is 0.04 eV.", "Up to 11 eV, the mean ε₂, smoothed, has peaks of 8.6 at 5.1 eV, 4.6 at 6.6 eV and 3.8 at 9.1 eV.", "Spin–orbit coupling, which is left out, narrows the band gap by 0.08 eV, and may move the onsets by as much.", "The onsets share the error of HSE06's gap. In our tests on crystals other than halides to which it gave 4 to 6 eV, HSE06 missed 14 measured band gaps by 0.4 eV on average, nearly always too narrow, and 28 edges of absorption by as much, either way."]}, "run_times": {"this_property": ["HSE06 single point with band energies (8 atoms, 50 k-points, bands at 5 k-points): 13 s on 16 vCPUs (AMD EPYC).", "r²SCAN single point with independent-particle optics, 2 runs (8 atoms, 192 k-points): 8 s (1 k-point for the optics, 39 empty bands) and 2.4 min (55 empty bands) on 4 vCPUs (AMD EPYC).", "Together these used 14 vCPU-minutes."]}}